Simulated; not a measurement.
{"formula": "CuN4H12I4", "space_group": "C2/m", "property": "electric field gradients and quadrupole couplings", "method": {"name": "r²SCAN+U+rVV10 (U = 3 eV on Cu)", "program": "dft", "known_error": "In our tests on 74 crystals, none a known magnet or with a U, 83 quadrupole couplings lay typically 10% from the measured ones, but small ones can be far off, and in four salts with nearly degenerate d orbitals Fe's Mössbauer splittings were mostly 1.6 to 3 times too large."}, "notes": ["The gradients are for atoms at rest. Vzz is the tensor's principal value of largest size. A coupling is the size of eQVzz/h, for the isotope's tabulated quadrupole moment Q (Stone, IAEA, INDC(NDS)-0833, 2021). A site's number counts its element's sites in the structure's order.", "Spin–orbit coupling is left out, which can move the gradients at and beside I. In our tests it moved some heavy elements' by next to nothing, and Bi's in Bi₂Se₃ by over half.", "The gradients are those of the magnetic state, whose order, uneven filling of the orbitals or slight distortion can give a site a gradient or an asymmetry that the structure's symmetry forbids. Where it makes a site's atoms differ, the largest is given. An NQR line leaves out the hyperfine field of that order, which would split it.", "Our tests had no ²H, and no ¹⁴N in a molecule. Where water or a CH₃, NH₃ or NH₄ group turns, a measured coupling is an average, and can be far smaller.", "The remaining notes are on the crystal's structure and ground state.", "In our tests on ten oxides and oxychlorides of divalent Cu, the gap in r²SCAN with a U missed measured ones by 0.4 eV on average, and was from 1.0 too narrow to 0.4 too wide.", "With spin–orbit coupling a gap in r²SCAN+U+rVV10 is usually too narrow, so it needn't be nearer the real one than the gap without.", "r²SCAN+U+rVV10 can choose the wrong magnetic order, or give one to a crystal that really has none."], "caution": "The crystal's structure or ground state is in some doubt; see the notes after the results.", "values": {"sites": {"Cu": {"Vzz_1e21_V_per_m2": -9.01, "asymmetry": 0.06, "Vzz_axis": "at 90° to its shortest bond (to N)", "isotope": "63Cu", "quadrupole_coupling_size_MHz": 47.9, "highest_NQR_line_MHz": 24.0}, "N": {"Vzz_1e21_V_per_m2": -4.7, "asymmetry": 0.04, "isotope": "14N", "quadrupole_coupling_size_MHz": 2.33, "highest_NQR_line_MHz": 1.77}, "H1": {"Vzz_1e21_V_per_m2": 3.4, "asymmetry": 0.07, "isotope": "2H", "quadrupole_coupling_size_MHz": 0.235, "highest_NQR_line_MHz": 0.181}, "H2": {"Vzz_1e21_V_per_m2": 3.37, "asymmetry": 0.06, "isotope": "2H", "quadrupole_coupling_size_MHz": 0.233, "highest_NQR_line_MHz": 0.178}, "H3": {"Vzz_1e21_V_per_m2": 3.42, "asymmetry": 0.08, "isotope": "2H", "quadrupole_coupling_size_MHz": 0.237, "highest_NQR_line_MHz": 0.182}, "I1": {"Vzz_1e21_V_per_m2": 27.3, "asymmetry": 0.13, "isotope": "127I", "quadrupole_coupling_size_MHz": 454, "highest_NQR_line_MHz": 136}, "I2": {"Vzz_1e21_V_per_m2": 110, "asymmetry": 0.02, "isotope": "127I", "quadrupole_coupling_size_MHz": 1827, "highest_NQR_line_MHz": 548}}}, "structure": {"cell": {"a": 11.803, "b": 8.786, "c": 6.516, "beta": 111.76}, "sites": [["Cu", "2a", 0, 0, 0], ["N", "8j", 0.0931, 0.166, 0.2122], ["H", "8j", 0.036, 0.2514, 0.2192], ["H", "8j", 0.1357, 0.1288, 0.3708], ["H", "8j", 0.1586, 0.2151, 0.1668], ["I", "4i", 0.1987, 0, 0.7822], ["I", "4i", 0.4076, 0, 0.2828]], "relaxed_in": "r²SCAN+U+rVV10 (U = 3 eV on Cu)", "starting_structure": "a calculated one from the Materials Project"}, "ground_state": {"method": "r²SCAN+U+rVV10", "program": "dft", "energy_above_hull_meV_per_atom": 65, "magnetic_order": "ferromagnetic", "kind_of_order_is_decided_in_this_method": false}, "notes_on_the_results": {"notes": ["By Löwdin's projections, Cu's d orbitals hold 9.34 electrons, and dxy + dx²−y² − (dxz + dyz)/2 − dz² is −0.59, with z along the axis of Vzz. These counts move charge from anions to cations, so they compare only between sites with like neighbours, and to about 0.03 electron. A positive imbalance makes Vzz more positive, but uneven p orbitals, which aren't counted, often outweigh it.", "The remaining notes are on the crystal's structure and ground state.", "The magnetic order is undecided, since the lowest states are too close to rank with confidence.", "The gap depends on the order: in r²SCAN+U+rVV10 and on the same k-points, another state, with opposed spins and no net moment, has a gap that is 0.07 eV wider.", "The electrons with a U may settle in several states, and this is the lowest that a search found in this cell."]}, "run_times": {"this_property": ["r²SCAN+U+rVV10 single point with electric field gradients (21 atoms, 150 k-points, spin-polarised): 29 s on 16 vCPUs (AMD EPYC).", "r²SCAN+U+rVV10 single point (21 atoms, 150 k-points, spin-polarised): 33 s on 16 vCPUs (AMD EPYC).", "Together these used 17 vCPU-minutes."]}}